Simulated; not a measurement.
{"property": "hyperfine couplings of a paramagnetic defect, as ESR and ENDOR would see them", "host": "wurtzite GaN", "formula": "GaN", "defect": "Sc on a site of Ga next to an interstitial N", "symbol": "Sc_Ga–N_i", "charge": 2, "spin_S": "1/2", "method": "Every coupling is calculated by DFT, and not measured, in the plane-wave PAW program VASP 6.6.1 (a patched build), with the tensors as in Szász, Hornos, Marsman and Gali (Phys. Rev. B 88, 075202). Each is under its method's name: the screened hybrid HSE06; DD-PBE0, an unscreened hybrid with a share of 1/ε∞ = 0.184 of exact exchange (with ε∞ from r²SCAN in our DFT code); the meta-GGA r²SCAN; or the GGA PBEsol. With less exact exchange a trapped carrier tends to spread further. The cell has 156 sites, on r²SCAN's lattice from our DFT code, with the Γ point alone, a cutoff of 405 eV and the PAW files Ga_d_GW, N and Sc_sv. The starting structure and the spin came from an earlier search over sites, shapes and spins, in r²SCAN and HSE06 in our DFT code. HSE06 relaxed it at that spin, aiming at forces under 0.05 eV/Å. Each method was then made self-consistent at that one structure and spin, from HSE06's orbitals. To show the one k-point's error, which is probably smaller in the hybrids, PBEsol was also run on a 2×2×2 Monkhorst–Pack mesh. The contact term includes VASP's perturbative term for the core's polarisation at N and Sc, which VASP finds with a GGA's potential in every method. It leaves out the frozen core's polarisation at Ga. The calculation is scalar-relativistic, with no spin–orbit coupling, and so has no g shift and no orbital term. It has no vibrations either. Nuclear spins, moments and abundances are from EasySpin's table, after Stone (IAEA INDC(NDS)-0658 and 0650).", "lab_check": "For nuclei other than transition-metal guests' own, the method passed its check against 73 measured couplings of 45 centres: HSE06's median error in a coupling's size was 7%, with 65 within 30%. DD-PBE0's was 7%, r²SCAN's 10% and PBEsol's 19%. HSE06's median error in 16 measured quadrupole couplings' sizes was 8%, and 58 of 71 centres had the point group of their source's model. Signs weren't checked, and many of the measured values were read from abstracts or from others' tables. Another 8 measured centres have no finished calculation.", "known_error": "In tests in HSE06 on a few centres, the largest coupling of the atom with the most spin changed by up to 7% in a cell twice as large (5 centres, in SiC, AlN, Si₃N₄ and HfO₂), by up to 3% with a higher cutoff and finer grids (9 centres), and by under 1% when relaxed further (10). In the first two of those tests, weaker couplings changed by up to 11% and 6%. All of those were at the Γ point. For five more centres in smaller cells of InGaZnO₄, In₂O₃ and ZnO, three of them at a mean-value point, the higher cutoff and finer grids changed none by over 4%. In narrower gaps the spin reaches further, and the errors are larger: for Se⁺ in Si, in PBEsol, 512 sites on a mesh changed the nearest Si's coupling by about 20%, and a weaker one by over a factor of two. Each PAW file was tested on a few small radicals or free ions, against all-electron X2C in PySCF in the same functional, with the coupling's operator by our own code. Each isotope below has VASP's error in a for the worst test with s-like spin, and for the worst with pure p or d spin, whose a comes from polarisation alone, where there was such a test. Those errors are percentages of the all-electron HSE06 value, and a positive one lies on the side away from zero. With p or d spin, much of r²SCAN's and PBEsol's difference from HSE06 in a is this error in the core's treatment, so b and the atoms' spins compare the functionals more fairly. The field gradients weren't tested in that way. Quadrupole couplings of B, Zn, Ga, Ge and In may be somewhat off. Searching 61 defects again, with three times the random moves, found a lower state at 7 of their 183 stable charges (4%).", "definitions": "Couplings are for H = S·A·I, with the state's whole spin S, and include the sign of the isotope's magnetic moment. The isotropic part a is the contact term. The axial part b is half of the dipolar principal value of largest size, so an axial tensor has a + 2b along its axis and a − b across it. At g = 2, 28.0 MHz splits a line by 1 mT. Vzz is the electric field gradient's principal value of largest size, and η is |Vxx − Vyy|/|Vzz|. In the methods other than HSE06, b and Vzz are from the principal values whose axes lie nearest to HSE06's. An atom's spin is the net spin, in electrons, of all the space that is nearer to it than to any other atom, so a vacancy's is shared among its neighbours. The parts by angular momentum are those within its PAW sphere, which misses much of a diffuse orbital and can take in some of a neighbour's. Places are in Å from the defect's middle. They and the axes are in the Cartesian frame of the primitive cell below. A small v is a vacancy.", "structure_in_HSE06": {"in_words": "One Sc lies 0.66 Å from a 4-fold site of Ga, with 6 N at 2.02 to 2.40 Å. One N lies 0.67 Å from a 4-fold site of N, with 1 N at 1.18 Å, 1 Ga at 2.04 Å and 1 Sc at 2.37 Å. Those two atoms are 2.37 Å apart. Of the host's other atoms, these have drawn apart: Ga–N from 1.95 to 2.95 Å and Ga–N from 1.95 to 2.58 Å.", "atoms_as_element_x_y_z_spin": ["N -0.30 0.51 0.77 0.38", "Sc 0.00 0.00 -1.53 0.02", "N 0.30 -0.51 0.76 0.38", "N -1.75 -1.00 -1.58 0.01", "N 0.01 2.03 -1.56 0.02", "N 1.77 -1.00 -1.56 0.02", "Ga -0.02 2.23 1.82 0.03", "N 0.02 0.01 -3.92 0.00", "Ga -1.96 -1.12 1.85 0.00"]}, "spin_on_all_atoms_by_element": {"HSE06": {"Ga": 0.08, "N": 0.9, "Sc": 0.02}, "DD-PBE0": {"Ga": 0.08, "N": 0.89, "Sc": 0.02}, "r²SCAN": {"Ga": 0.08, "N": 0.89, "Sc": 0.02}, "PBEsol": {"Ga": 0.1, "N": 0.87, "Sc": 0.03}, "PBEsol on the mesh": {"Ga": 0.1, "N": 0.86, "Sc": 0.03}}, "isotopes": {"¹⁴N": {"I": "1", "γ/2π_MHz/T": 3.078, "Q_barn": 0.02044, "natural_abundance_percent": 99.632, "tests_on_radicals": {"with s-like spin": {"all_electron_a_in_HSE06_MHz": 127, "VASP's_error_percent": {"HSE06": 2, "r²SCAN": 13, "PBEsol": 5}}, "with pure p spin": {"all_electron_a_in_HSE06_MHz": 26.2, "VASP's_error_percent": {"HSE06": 6, "r²SCAN": 67, "PBEsol": 22}}, "VASP's_error_in_b_in_HSE06_percent": 3}}, "⁴⁵Sc": {"I": "7/2", "γ/2π_MHz/T": 10.359, "Q_barn": -0.22, "natural_abundance_percent": 100.0, "tests_on_radicals": {"with pure d spin": {"all_electron_a_in_HSE06_MHz": -230, "VASP's_error_percent": {"HSE06": 3, "r²SCAN": -24, "PBEsol": 4}}, "with s-like spin": {"all_electron_a_in_HSE06_MHz": 1569, "VASP's_error_percent": {"HSE06": -4, "r²SCAN": 1, "PBEsol": -4}}, "VASP's_error_in_b_in_HSE06_percent": 13}}, "⁶⁹Ga": {"I": "3/2", "γ/2π_MHz/T": 10.248, "Q_barn": 0.171, "natural_abundance_percent": 60.108, "tests_on_radicals": {"with s-like spin": {"all_electron_a_in_HSE06_MHz": 1783, "VASP's_error_percent": {"HSE06": -1, "r²SCAN": -3, "PBEsol": 0}}, "with pure p spin": {"all_electron_a_in_HSE06_MHz": -310, "VASP's_error_percent": {"HSE06": 22, "r²SCAN": 31, "PBEsol": 5}}, "VASP's_error_in_b_in_HSE06_percent": -2}}}, "about_the_shells": "No symmetry was imposed on the runs. The approximate point group has those of the crystal's operations that keep the nearby atoms within 0.07 Å (0.2 Å in a flexible network, if its bonds match), and the main spins and their couplings within 15%, in HSE06 or on a mesh if one was run. Spins and tensors are averaged over it, since the supercell and its k-point often have less symmetry than the defect. Where they split like nuclei by more than that, the group found is too low. A shell is the nuclei of one element that lie about as far from the defect's middle and whose principal values match within about 5% of the largest, by symmetry or by chance. Its values are their mean, and its place, neighbours and axis are those of one of them. Only the defect's own atoms, those with the most spin and the most strongly coupled are given, and none that lies nearly as close to the defect's image in the next cell. The values are for one frozen structure, whose spin can be gathered on fewer atoms than ESR finds. A real centre that hops or tunnels between like distortions shows their average, and one on another of the host's sites may differ.", "approximate_point_group": "Cs", "shells": [{"nucleus": "¹⁴N", "count": 2, "role": "the defect's own and the one with the most spin in HSE06", "place_Å": "-0.30 0.51 0.77", "neighbours": "1 N at 1.18 Å, 1 Ga at 2.04 Å and 1 Sc at 2.37 Å", "spin_on_each_atom": {"HSE06": 0.38, "DD-PBE0": 0.373, "r²SCAN": 0.366, "PBEsol": 0.341, "PBEsol on the mesh": 0.343}, "spin_in_its_sphere_in_HSE06": {"s": 0.008, "p": 0.246}, "isotropic_a_MHz": {"HSE06": 12.3, "DD-PBE0": 10.8, "r²SCAN": 19.9, "PBEsol": 8.16, "PBEsol on the mesh": 8.28}, "core's_part_of_a_in_HSE06_MHz": -20.8, "axial_b_MHz": {"HSE06": 21.8, "DD-PBE0": 21.2, "r²SCAN": 20.9, "PBEsol": 18.3, "PBEsol on the mesh": 18.4}, "principal_values_in_HSE06_MHz": [55.9, -9.64, -9.42], "axis_of_b_in_HSE06": "0.49 0.24 0.84", "quadrupole_coupling_eQVzz/h_MHz": {"HSE06": 4.87, "DD-PBE0": 4.74, "r²SCAN": 4.57, "PBEsol": 4.22, "PBEsol on the mesh": 4.22}, "η_in_HSE06": 0.24}, {"nucleus": "⁴⁵Sc", "count": 1, "role": "the defect's own", "place_Å": "0.00 0.00 -1.53", "from_the_nearest_atom_with_the_most_spin_Å": 2.36, "neighbours": "6 N at 2.02 to 2.40 Å", "spin_on_each_atom": {"HSE06": 0.021, "DD-PBE0": 0.023, "r²SCAN": 0.024, "PBEsol": 0.034, "PBEsol on the mesh": 0.034}, "spin_in_its_sphere_in_HSE06": {"s": -0.001, "p": -0.001, "d": 0.017}, "isotropic_a_MHz": {"HSE06": -15.3, "DD-PBE0": -14.3, "r²SCAN": -15.4, "PBEsol": -11.7, "PBEsol on the mesh": -11.6}, "core's_part_of_a_in_HSE06_MHz": -2.0, "axial_b_MHz": {"HSE06": 1.35, "DD-PBE0": 1.34, "r²SCAN": 1.3, "PBEsol": 1.42, "PBEsol on the mesh": 1.43}, "principal_values_in_HSE06_MHz": [-17.7, -15.7, -12.6], "axis_of_b_in_HSE06": "-0.50 0.87 0.00", "quadrupole_coupling_eQVzz/h_MHz": {"HSE06": -46.9, "DD-PBE0": -46.8, "r²SCAN": -45.7, "PBEsol": -46.2, "PBEsol on the mesh": -46.2}, "η_in_HSE06": 0.0}, {"nucleus": "⁶⁹Ga", "count": 2, "place_Å": "1.92 -1.13 1.82", "from_the_nearest_atom_with_the_most_spin_Å": 2.04, "neighbours": "4 N at 1.89 to 2.04 Å", "spin_on_each_atom": {"HSE06": 0.034, "DD-PBE0": 0.034, "r²SCAN": 0.034, "PBEsol": 0.036, "PBEsol on the mesh": 0.037}, "spin_in_its_sphere_in_HSE06": {"s": 0.002, "p": 0.028, "d": 0.009}, "isotropic_a_MHz": {"HSE06": 26.3, "DD-PBE0": 31.2, "r²SCAN": 45.4, "PBEsol": 64.9, "PBEsol on the mesh": 69.9}, "axial_b_MHz": {"HSE06": 21.0, "DD-PBE0": 21.3, "r²SCAN": 21.3, "PBEsol": 21.5, "PBEsol on the mesh": 21.6}, "principal_values_in_HSE06_MHz": [68.4, 5.76, 4.85], "axis_of_b_in_HSE06": "0.83 -0.41 0.38", "quadrupole_coupling_eQVzz/h_MHz": {"HSE06": 68.7, "DD-PBE0": 67.7, "r²SCAN": 65.1, "PBEsol": 62.9, "PBEsol on the mesh": 62.9}, "η_in_HSE06": 0.1}, {"nucleus": "⁶⁹Ga", "count": 2, "place_Å": "1.72 -0.97 -3.52", "from_the_nearest_atom_with_the_most_spin_Å": 4.54, "neighbours": "4 N at 1.91 to 2.01 Å", "spin_on_each_atom": {"HSE06": 0.002, "DD-PBE0": 0.002, "r²SCAN": 0.002, "PBEsol": 0.003, "PBEsol on the mesh": 0.003}, "spin_in_its_sphere_in_HSE06": {"p": 0.001, "d": 0.001}, "isotropic_a_MHz": {"HSE06": 7.01, "DD-PBE0": 7.84, "r²SCAN": 8.65, "PBEsol": 12.0, "PBEsol on the mesh": 12.6}, "axial_b_MHz": {"HSE06": 1.15, "DD-PBE0": 1.24, "r²SCAN": 1.29, "PBEsol": 1.52, "PBEsol on the mesh": 1.58}, "principal_values_in_HSE06_MHz": [9.31, 5.95, 5.76], "axis_of_b_in_HSE06": "0.05 0.00 1.00", "quadrupole_coupling_eQVzz/h_MHz": {"HSE06": 19.8, "DD-PBE0": 19.6, "r²SCAN": 19.3, "PBEsol": 18.8, "PBEsol on the mesh": 18.8}, "η_in_HSE06": 0.99}, {"nucleus": "⁶⁹Ga", "count": 1, "place_Å": "0.02 0.01 4.29", "from_the_nearest_atom_with_the_most_spin_Å": 3.57, "neighbours": "4 N at 1.94 to 1.96 Å", "spin_on_each_atom": {"HSE06": -0.001, "DD-PBE0": -0.001, "r²SCAN": -0.001, "PBEsol": 0.0, "PBEsol on the mesh": 0.0}, "isotropic_a_MHz": {"HSE06": -6.11, "DD-PBE0": -6.09, "r²SCAN": -6.53, "PBEsol": -6.36, "PBEsol on the mesh": -6.21}, "axial_b_MHz": {"HSE06": -0.29, "DD-PBE0": -0.31, "r²SCAN": -0.33, "PBEsol": -0.39, "PBEsol on the mesh": -0.38}, "principal_values_in_HSE06_MHz": [-6.7, -6.0, -5.63], "axis_of_b_in_HSE06": "0.87 0.50 -0.05", "quadrupole_coupling_eQVzz/h_MHz": {"HSE06": -4.89, "DD-PBE0": -4.89, "r²SCAN": -4.75, "PBEsol": -4.72, "PBEsol on the mesh": -4.54}, "η_in_HSE06": 0.86}, {"nucleus": "⁶⁹Ga", "count": 1, "place_Å": "-1.96 -1.12 1.85", "from_the_nearest_atom_with_the_most_spin_Å": 2.56, "neighbours": "3 N at 1.87 Å", "spin_on_each_atom": {"HSE06": -0.001, "DD-PBE0": -0.001, "r²SCAN": 0.0, "PBEsol": 0.0, "PBEsol on the mesh": 0.0}, "spin_in_its_sphere_in_HSE06": {"p": -0.001}, "isotropic_a_MHz": {"HSE06": 4.98, "DD-PBE0": 4.67, "r²SCAN": 7.96, "PBEsol": 3.99, "PBEsol on the mesh": 4.08}, "axial_b_MHz": {"HSE06": 0.32, "DD-PBE0": 0.33, "r²SCAN": 0.32, "PBEsol": 0.31, "PBEsol on the mesh": 0.3}, "principal_values_in_HSE06_MHz": [5.62, 4.72, 4.59], "axis_of_b_in_HSE06": "0.71 0.41 -0.57", "quadrupole_coupling_eQVzz/h_MHz": {"HSE06": 108, "DD-PBE0": 107, "r²SCAN": 105, "PBEsol": 104, "PBEsol on the mesh": 104}, "η_in_HSE06": 0.05}, {"nucleus": "⁶⁹Ga", "count": 2, "place_Å": "4.86 -0.92 1.72", "from_the_nearest_atom_with_the_most_spin_Å": 4.68, "neighbours": "4 N at 1.92 to 1.97 Å", "spin_on_each_atom": {"HSE06": 0.001, "DD-PBE0": 0.002, "r²SCAN": 0.002, "PBEsol": 0.002, "PBEsol on the mesh": 0.002}, "spin_in_its_sphere_in_HSE06": {"p": 0.001}, "isotropic_a_MHz": {"HSE06": 3.69, "DD-PBE0": 4.18, "r²SCAN": 4.28, "PBEsol": 6.22, "PBEsol on the mesh": 7.3}, "axial_b_MHz": {"HSE06": 0.76, "DD-PBE0": 0.82, "r²SCAN": 0.91, "PBEsol": 1.1, "PBEsol on the mesh": 1.04}, "principal_values_in_HSE06_MHz": [5.21, 3.07, 2.8], "axis_of_b_in_HSE06": "0.73 -0.59 0.34", "quadrupole_coupling_eQVzz/h_MHz": {"HSE06": -10.1, "DD-PBE0": -10.0, "r²SCAN": -9.84, "PBEsol": -9.63, "PBEsol on the mesh": -9.61}, "η_in_HSE06": 0.96}, {"nucleus": "¹⁴N", "count": 2, "place_Å": "0.01 2.03 -1.56", "from_the_nearest_atom_with_the_most_spin_Å": 2.8, "neighbours": "3 Ga at 1.92 to 1.96 Å and 1 Sc at 2.03 Å", "spin_on_each_atom": {"HSE06": 0.017, "DD-PBE0": 0.018, "r²SCAN": 0.019, "PBEsol": 0.02, "PBEsol on the mesh": 0.02}, "spin_in_its_sphere_in_HSE06": {"s": 0.001, "p": 0.012}, "isotropic_a_MHz": {"HSE06": 2.56, "DD-PBE0": 2.51, "r²SCAN": 3.18, "PBEsol": 2.42, "PBEsol on the mesh": 2.48}, "core's_part_of_a_in_HSE06_MHz": -0.87, "axial_b_MHz": {"HSE06": 1.04, "DD-PBE0": 1.07, "r²SCAN": 1.12, "PBEsol": 1.15, "PBEsol on the mesh": 1.14}, "principal_values_in_HSE06_MHz": [4.64, 1.53, 1.5], "axis_of_b_in_HSE06": "-0.32 -0.34 0.89", "quadrupole_coupling_eQVzz/h_MHz": {"HSE06": -2.13, "DD-PBE0": -2.12, "r²SCAN": -2.08, "PBEsol": -2.03, "PBEsol on the mesh": -2.05}, "η_in_HSE06": 0.18}], "agreement_between_methods": {"about": "Each is against HSE06. The overlap is 1 − Σ|s − s′|/Σ(|s| + |s′|) over all atoms, and is 1 where their spins are the same. The counts and the mean are over the shells above that have a principal value of 5 MHz or more in HSE06, and the mean is of the changes' sizes, in the principal value whose axis lies nearest to that of HSE06's largest.", "DD-PBE0": {"overlap_of_the_atoms'_spins": 0.99, "shells_with_the_same_sign_of_a": "7 of 7", "same_strongest_shell": true, "mean_change_in_the_largest_principal_value_percent": 6}, "r²SCAN": {"overlap_of_the_atoms'_spins": 0.97, "shells_with_the_same_sign_of_a": "7 of 7", "same_strongest_shell": true, "mean_change_in_the_largest_principal_value_percent": 20}, "PBEsol": {"overlap_of_the_atoms'_spins": 0.92, "shells_with_the_same_sign_of_a": "7 of 7", "same_strongest_shell": true, "mean_change_in_the_largest_principal_value_percent": 34}}, "host_crystal": {"space_group": "P6_3mc", "primitive_cell_Å": ["3.1839 0.0000 0.0000", "-1.5920 2.7574 0.0000", "0.0000 0.0000 5.1846"], "supercell_matrix": [[3, -1, 1], [-2, -3, 2], [1, -2, -2]], "nearest_image_Å": 12.6}, "run_times": ["a rough start in PBEsol or PBEsol+U, an HSE06 relaxation, and the couplings in HSE06 and then in the three other methods, and in PBEsol on a mesh, in VASP (157 atoms): 11,509 s on 32 vCPUs (Intel Xeon)."]}